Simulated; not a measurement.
{"material": "amorphous Si₇₁Al₂₉ oxynitride with 5% N", "family": "silicate glasses and oxynitrides", "design": {"base": "Si", "second": "Al", "second_percent": 29, "third": null, "third_percent": 0, "fourth": null, "fourth_percent": 0, "nitrogen": 5}, "nominal_atomic_percent": {"Al": 10.32, "N": 3.22, "O": 61.19, "Si": 25.27}, "method": "The learned potential PET-MAD-S 1.6 cooled 6 melts of about 101 atoms (starting temperature 4000 to 4400 K) at 88 to 97 K/ps, with its pressure corrected to DFT's, to 45% of their starting temperature, and then to 300 K in a few ps. r²SCAN+rVV10 then relaxed each glass's atoms and volume at 0 K. Springs kept the hot anions from pairing. So fast a quench leaves more disorder than a real glass has, and the composition may really crystallise or unmix. VASP then calculated the cells in r²SCAN+rVV10 at one k-point, without spin. A cell counts as relaxed if no force is over 0.15 eV/Å. A learned potential proposes how the ions follow a strain or a field, and directions in which it slides are pinned. That can leave one cell's modulus a fifth too high. The moduli are Voigt's averages, an upper bound. Neighbours are counted within 1.32 times the cation's usual distance to its three nearest anions, and their means are over the cations. The mean bond length averages each kind of bond's median. The formation energy is from the elements' crystals and molecules, whose runs had their own cutoff and k-meshes, with no correction. The electrons' responses are plain r²SCAN's. The spectrum is of independent electrons on a finer mesh, with the empty bands raised by HSE06's shift. Tauc's line is fitted where α is 30,000 to 200,000 per cm, and no gap is given where it ends well below the cells' lowest transitions. The index is at 633 nm, from ε∞ in a finite field, with that spectrum's dispersion.", "check_against_measurements": {"summary": "Against measurements on dense films and bulk glasses of oxides and oxynitrides, this method's mean error, and its root-mean-square error in a change, were: density 1% low and 5% (45 cases); Young's modulus 18% low and 21% (29 cases); index 1% high and 3% (34 cases); dielectric constant κ 3% low and 37% (76 cases); Tauc gap 13% low and 23% (31 cases, and 1 with no value). Over amorphous materials of all sorts, they were 1% high and 2% for 50 bond lengths, and 1% high and 13% for 53 coordination numbers. No formation energy or thermal conductivity was compared.", "properties": {"density": {"bar": "met", "least_change_taken_as_resolved": "12%"}, "Young's modulus": {"bar": "missed, with an error in a change of 21% (23% among films), against a bar of 11% and 64% for predicting no change", "least_change_taken_as_resolved": "26%"}, "refractive index": {"bar": "missed, with an error in a change of 4.1% among films, against a bar of 3.5% and 19% for predicting no change", "least_change_taken_as_resolved": "7%"}, "dielectric constant κ": {"bar": "missed, with an error in a change of 37% (45% among films), against a bar of 15% and 90% for predicting no change", "least_change_taken_as_resolved": "57%"}, "Tauc gap": {"bar": "missed, with an error in a change of 23%, against a bar of 9% and 39% for predicting no change", "least_change_taken_as_resolved": "26%"}, "mean bond length": {"bar": "missed, with an error in a change of 2.7% among films, against a bar of 2% and 22% for predicting no change", "least_change_taken_as_resolved": "4%"}, "mean coordination number": {"bar": "missed, with an error in a change of 13% (15% among films), against a bar of 10% and 69% for predicting no change", "least_change_taken_as_resolved": "17%"}}}, "density_g_per_cm3": {"mean": 2.457, "standard_error": 0.036, "cells": 6}, "youngs_modulus_gpa": {"mean": 83.705, "standard_error": 4.211, "cells": 5}, "refractive_index": {"mean": 1.546, "standard_error": 0.006, "cells": 4}, "static_dielectric_constant": {"mean": 4.957, "standard_error": 0.161, "cells": 4}, "tauc_gap_ev": {"mean": 6.462, "standard_error": 0.106, "cells": 4}, "mean_coordination": {"mean": 4.019, "standard_error": 0.022, "cells": 6}, "mean_bond_length_angstrom": {"mean": 1.668, "standard_error": 0.005, "cells": 6}, "formation_energy_ev_per_atom": {"mean": -2.887, "standard_error": 0.008, "cells": 6}, "reuss_lower_bound_on_youngs_modulus_gpa": 76.304, "neighbours": {"Al": {"N": {"number": 0.317, "median_distance_angstrom": 1.825}, "O": {"number": 3.762, "median_distance_angstrom": 1.763}}, "N": {"Al": {"number": 1.053, "median_distance_angstrom": 1.825}, "Si": {"number": 1.947, "median_distance_angstrom": 1.718}}, "O": {"Al": {"number": 0.641, "median_distance_angstrom": 1.763}, "Si": {"number": 1.541, "median_distance_angstrom": 1.62}}, "Si": {"N": {"number": 0.243, "median_distance_angstrom": 1.718}, "O": {"number": 3.75, "median_distance_angstrom": 1.62}}}, "spectrum": {"note": "Near and below the gap it includes the defect states that so fast a quench leaves.", "photon_energy_ev": [5.5, 6.0, 6.5, 7.0, 7.5, 8.0, 8.5, 9.0, 9.5], "epsilon_2": [0.001, 0.012, 0.039, 0.066, 0.165, 0.324, 0.496, 0.7, 1.006]}, "notes_on_the_results": {"remarks": ["Cell 6 gave no elastic constants. They came out unstable, which this method's noise can cause.", "HSE06's highest filled and lowest empty levels at Γ, which may be a defect's, lie 4.34, 5.32, 5.23, 5.93 eV apart in the cells. It puts the six levels on each side of the gap 1.09 eV further apart, on average, than r²SCAN does.", "Tauc's line is fitted to the cells' mean r²SCAN spectrum of independent electrons, raised by that much, where α is 30,000 to 200,000 cm⁻¹. α first reaches 10,000 cm⁻¹ at 6.65 eV and 100,000 cm⁻¹ at 8.35 eV.", "The cells' own indices are 1.535, 1.544, 1.563, 1.543, and those cells' mean density is 2.489 g/cm³."]}, "run_times": ["melt and quench on the learned potential PET-MAD-S 1.6 (with VASP's single points, to correct its pressure), 6 runs (96 to 104 atoms): 5,359 to 6,690 s each on 4 vCPUs (AMD EPYC).", "r²SCAN+rVV10 relaxation in VASP, 6 runs (96 to 104 atoms): 336 to 793 s each on 16 vCPUs (AMD EPYC).", "r²SCAN response to a field in VASP, 4 runs (96 to 104 atoms): 1,276 to 1,580 s each on 16 vCPUs (AMD EPYC).", "r²SCAN response to a field in VASP (again, by damped steps, as the Born charges had missed their sum rule), 2 runs (101 atoms): 1,974 to 2,519 s each on 16 vCPUs (AMD EPYC).", "r²SCAN+rVV10 force constants in VASP, 4 runs (96 to 104 atoms): 388 to 665 s each on 16 vCPUs (AMD EPYC, Intel Xeon).", "r²SCAN+rVV10 elastic constants in VASP, 5 runs (96 to 104 atoms): 566 to 1,041 s each on 16 vCPUs (AMD EPYC, Intel Xeon).", "HSE06 levels in VASP, 4 runs (96 to 104 atoms): 95 to 304 s each on 16 vCPUs (AMD EPYC, Intel Xeon).", "r²SCAN optical spectrum in VASP, 4 runs (96 to 104 atoms): 477 to 867 s each on 16 vCPUs (AMD EPYC).", "r²SCAN+rVV10 elastic constants in VASP, with no result: 765 s on 16 vCPUs (AMD EPYC)."]}